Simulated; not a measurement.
{"series": "β-Hydride elimination from NEt2 in In(NEt2)Z2, in the gas", "what_changes": "the ligand Z, which stays", "about": "These values are gathered from the members' own records, and the series may have further members that aren't given here. A pair of members is compared in the methods that have both. The methods disagree on it if two put it in opposite orders, each by more than any stated margin, and it's otherwise too close to tell if one is within that margin. Signs are counted likewise. A percentage is null where the mean size is within the margin. Agreement between methods doesn't show that they're right.", "quantities": [{"quantity": "the reaction's enthalpy at 298 K, in kJ/mol", "methods_and_checks": ["Single points, in Gaussian bases, on PBE0-D3(BJ) structures, with shared vibrational and spin–orbit terms. CCSD(T) is in a triple-zeta basis, with MP2's correction to quadruple zeta. A member may never have been made. The check that follows covers only the members that are marked as within it. On 16 measured enthalpies of reductive elimination (of H2, CH4, SiH4 or a halogen, mostly from groups 13 and 14), ωB97M-V is off by a mean of 11 kJ/mol (3.7%), and passes the marks that were set beforehand."], "members": [{"member": "InH2(NEt2) (Z = H)", "ωB97M-V": 87.2, "PBE0-D3(BJ)": 96.0, "r²SCAN-D4": 92.7, "ωB97M(2)": 94.0, "CCSD(T)": 94.7}, {"member": "InMe2(NEt2) (Z = Me)", "ωB97M-V": 87.6, "PBE0-D3(BJ)": 95.5, "r²SCAN-D4": 91.0, "ωB97M(2)": 94.0, "CCSD(T)": 95.3}, {"member": "InCl2(NEt2) (Z = Cl)", "ωB97M-V": 73.9, "PBE0-D3(BJ)": 82.0, "r²SCAN-D4": 76.6, "ωB97M(2)": 80.6, "CCSD(T)": 80.4}, {"member": "In(NEt2)3 (Z = NEt2, diethylamido)", "ωB97M-V": 74.7, "PBE0-D3(BJ)": 80.3, "r²SCAN-D4": 74.4, "ωB97M(2)": 76.1, "CCSD(T)": 76.6}], "agreement": {"margin": 4.0, "all methods": {"on_each_member's_sign": {"agree": 4, "disagree": 0}, "on_each_pair's_order": {"agree": 4, "disagree": 0, "too_close_to_tell": 2}}, "PBE0-D3(BJ) against ωB97M-V": {"on_each_member's_sign": {"agree": 4, "disagree": 0}, "on_each_pair's_order": {"agree": 4, "disagree": 0, "too_close_to_tell": 2}, "mean_difference": 7.6, "mean_absolute_difference_as_percent_of_the_mean_size": 9.4, "mean_absolute_difference_in_changes_between_members_as_percent_of_their_mean_size": 18.3}, "r²SCAN-D4 against ωB97M-V": {"on_each_member's_sign": {"agree": 4, "disagree": 0}, "on_each_pair's_order": {"agree": 4, "disagree": 0, "too_close_to_tell": 2}, "mean_difference": 2.82, "mean_absolute_difference_as_percent_of_the_mean_size": 3.7, "mean_absolute_difference_in_changes_between_members_as_percent_of_their_mean_size": 33.8}, "ωB97M(2) against ωB97M-V": {"on_each_member's_sign": {"agree": 4, "disagree": 0}, "on_each_pair's_order": {"agree": 4, "disagree": 0, "too_close_to_tell": 2}, "mean_difference": 5.32, "mean_absolute_difference_as_percent_of_the_mean_size": 6.6, "mean_absolute_difference_in_changes_between_members_as_percent_of_their_mean_size": 30.8}, "CCSD(T) against ωB97M-V": {"on_each_member's_sign": {"agree": 4, "disagree": 0}, "on_each_pair's_order": {"agree": 4, "disagree": 0, "too_close_to_tell": 2}, "mean_difference": 5.9, "mean_absolute_difference_as_percent_of_the_mean_size": 7.3, "mean_absolute_difference_in_changes_between_members_as_percent_of_their_mean_size": 34.3}}}, {"quantity": "the saddle point's enthalpy over the separate reactants at 298 K, in kJ/mol", "methods_and_checks": ["Single points, in Gaussian bases, on PBE0-D3(BJ) structures, with shared vibrational and spin–orbit terms. CCSD(T) is in a triple-zeta basis, with MP2's correction to quadruple zeta. A member may never have been made. The check that follows covers only the members that are marked as within it. A check on 9 measured activation energies (of β-hydride elimination from alkyls of B, Al and Ga, and of the decay of SiH4, Si2H6 and GeH4) missed its marks, as only 5 gave a saddle in PBE0. With ωB97M-V added for such saddles, 9 of the same cases give one, and ωB97M-V is off by a mean of 10 kJ/mol (6.3%), and most on Si2H6, whose saddle lies under its products. Its changes between like molecules are 83% off, and too few are clear for a verdict."], "members": [{"member": "InH2(NEt2) (Z = H)", "ωB97M-V": 121.9, "PBE0-D3(BJ)": 119.6, "r²SCAN-D4": 107.6, "ωB97M(2)": 124.6, "CCSD(T)": 124.5}, {"member": "InMe2(NEt2) (Z = Me)", "ωB97M-V": 121.9, "PBE0-D3(BJ)": 119.9, "r²SCAN-D4": 106.3, "ωB97M(2)": 124.6, "CCSD(T)": 124.1}, {"member": "InCl2(NEt2) (Z = Cl)", "ωB97M-V": 140.4, "PBE0-D3(BJ)": 139.1, "r²SCAN-D4": 128.7, "ωB97M(2)": 142.5, "CCSD(T)": 143.3}, {"member": "In(NEt2)3 (Z = NEt2, diethylamido)", "ωB97M-V": 144.2, "PBE0-D3(BJ)": 140.2, "r²SCAN-D4": 127.5, "ωB97M(2)": 146.3, "CCSD(T)": 145.5}], "agreement": {"margin": 4.0, "all methods": {"on_each_member's_sign": {"agree": 4, "disagree": 0}, "on_each_pair's_order": {"agree": 4, "disagree": 0, "too_close_to_tell": 2}}, "PBE0-D3(BJ) against ωB97M-V": {"on_each_member's_sign": {"agree": 4, "disagree": 0}, "on_each_pair's_order": {"agree": 4, "disagree": 0, "too_close_to_tell": 2}, "mean_difference": -2.4, "mean_absolute_difference_as_percent_of_the_mean_size": 1.8, "mean_absolute_difference_in_changes_between_members_as_percent_of_their_mean_size": 9.8}, "r²SCAN-D4 against ωB97M-V": {"on_each_member's_sign": {"agree": 4, "disagree": 0}, "on_each_pair's_order": {"agree": 4, "disagree": 0, "too_close_to_tell": 2}, "mean_difference": -14.6, "mean_absolute_difference_as_percent_of_the_mean_size": 11.0, "mean_absolute_difference_in_changes_between_members_as_percent_of_their_mean_size": 19.1}, "ωB97M(2) against ωB97M-V": {"on_each_member's_sign": {"agree": 4, "disagree": 0}, "on_each_pair's_order": {"agree": 4, "disagree": 0, "too_close_to_tell": 2}, "mean_difference": 2.4, "mean_absolute_difference_as_percent_of_the_mean_size": 1.8, "mean_absolute_difference_in_changes_between_members_as_percent_of_their_mean_size": 2.8}, "CCSD(T) against ωB97M-V": {"on_each_member's_sign": {"agree": 4, "disagree": 0}, "on_each_pair's_order": {"agree": 4, "disagree": 0, "too_close_to_tell": 2}, "mean_difference": 2.25, "mean_absolute_difference_as_percent_of_the_mean_size": 1.7, "mean_absolute_difference_in_changes_between_members_as_percent_of_their_mean_size": 6.1}}}]}